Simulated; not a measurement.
{"formula": "Ca2Cu4GaGe3", "space_group": "P-4m2", "property": "plasma frequency and Fermi velocity", "method": {"name": "r²SCAN", "program": "The DFT code and BoltzTraP2 26.3.1", "known_error": "In our tests on 28 metals, its plasma frequencies missed the measured ones by 13% in the median and were mostly too high, most of all in the magnets Fe and FeSn, at 1.7 and 2.6 times the measured."}, "notes": ["BoltzTraP2 interpolated the bands from 315 irreducible k-points. The sums over the Fermi surface are at 300 K, without spin–orbit coupling. The plasma frequency is Drude's, unscreened. All electrons are taken to have one mean free path λ, which isn't calculated. Correlations that make electrons heavier are left out."], "structure": {"cell": {"a": 4.09, "c": 10.249}, "sites": [["Ca", "2g", 0, 0.5, 0.2439], ["Cu", "1a", 0, 0, 0], ["Cu", "1b", 0.5, 0.5, 0], ["Cu", "2g", 0, 0.5, 0.6355], ["Ga", "1c", 0.5, 0.5, 0.5], ["Ge", "1d", 0, 0, 0.5], ["Ge", "2g", 0, 0.5, 0.8694]], "relaxed_in": "r²SCAN", "starting_structure": "a calculated one from the Alexandria database"}, "values": {"plasma_frequency_eV": 5.77, "rms_fermi_velocity_1e5_m_per_s": 7.71, "resistivity_times_mean_free_path_1e-16_ohm_m2": 11.6, "lowest_plasma_frequency_eV": 5.19, "highest_plasma_frequency_eV": 6.04, "resistivity_times_mean_free_path_along_best_axis_1e-16_ohm_m2": 10.4, "resistivity_times_mean_free_path_along_worst_axis_1e-16_ohm_m2": 15.1}, "ground_state": {"method": "r²SCAN", "program": "dft", "energy_above_hull_meV_per_atom": 18, "magnetic_order": "none"}, "notes_on_the_results": {"notes": ["The plasma frequency is 6.04 eV in the ab plane and 5.19 along c, with a root mean square of 5.77. On their own k-mesh, these sums have 0.37 states per eV and atom at the Fermi level.", "The resistivity times λ is 10.4 × 10⁻¹⁶ Ω m² in the ab plane and 15.1 along c, with a harmonic mean of 11.6."]}, "run_times": {"this_property": ["r²SCAN single point with band energies (10 atoms, 256 k-points, bands at 56 k-points): 30 s on 4 vCPUs (AMD EPYC).", "r²SCAN single point with band energies, 4 runs (10 atoms, 256 k-points): from 14 s (bands at 135 k-points) to 30 s (bands at 320 k-points) on 16 vCPUs (AMD EPYC), summing to 1.7 min.", "BoltzTraP2, band interpolation and Boltzmann transport, 3 runs (10 atoms, 6 bands): from 8 s (56 irreducible k-points) to 9 s (315 irreducible k-points) on 4 vCPUs (Intel Xeon), summing to 25 s.", "Together these used 31 vCPU-minutes."]}}